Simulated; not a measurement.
{"step": "CH3OH* → CH2OH* + H*", "covered_by": "cymene*, 1 in the cell, or 0.6 a nm²", "abbreviations": {"cymene": "p-cymene, C10H14"}, "face": "Ru(0001)", "about": "Part of a network of reactions for the thermal atomic layer deposition of Ru on itself. The slab was cut from the crystal at rev-vdW-DF2's lattice (a = 2.711, c = 4.276 Å), and is 6.4 Å thick, with its lowest 50% of atoms held. In rev-vdW-DF2's tests of this slab with Cl, CO and an adatom, a finer k-mesh than the energies' moved an energy of adsorption by up to 0.01 eV (0.5%), a wider cell (where the site was the same) by 0.01 eV (0.6%), and more held layers by 0.07 eV (3.3%), where the percentages are of those energies' mean size.", "method": "Plane-wave PAW DFT in our DFT code. rev-vdW-DF2 made the structures and vibrations, from starts that learned potentials proposed, and r²SCAN+rVV10, optB88-vdW and RPBE are single points on those structures. optB88-vdW is close kin to rev-vdW-DF2, so their agreement shows little. RPBE has no dispersion, so it binds large fragments too weakly, to the slab and to each other. A star marks what is adsorbed. Energies are electronic, with no zero-point energy unless they say so. PET-MAD ran with D3 dispersion. The slab is Ru100, with its lowest 50 atoms held, in a cell of 1.59 nm² by 25 Å, with a dipole correction. Its k-mesh is 2×2 shifted for structures and 3×3 shifted for energies, which are extrapolated from a Gaussian smearing of 0.2 eV. Each energy had a search for lower electronic states. rev-vdW-DF2's also tested for a magnet, and the other methods have spin only where it found one. In a bond or a structure the slab's atoms are marked (s) and the layer's (l), and z is from the slab's highest atom under the layer alone. Atoms count as bonded within 1.22 times the sum of their covalent radii plus 0.1 Å, and hollows of different stacking aren't told apart. Wavenumbers are with the slab held still, so by the reduced mass the stretch of a bond to one of its atoms is too low, by up to about half where that atom is much the lighter. The layer is held still too, so the stretch of a heavy atom's bond to one of its light atoms can be several times too low. The layer's copies are spectators, and whatever the equation names is added to them. Every structure has that same count, which stay whole on the slab but are arranged anew, and its energy is taken against the layer alone, as its own search arranged it, which needn't be the lowest way. What is added can squeeze the spectators into the rest of a small cell, which can cost more than on a wide face at this coverage. Only a metal atom that is added, bare or in a complex, may bond to spectators, and not if one of its ligands is their like. Any other bond to one counts as another species, and so as another step. Whether such a layer would form, or last at a process's temperature, isn't tested here. Each reactant and product is at its lowest found, in a cell of its own with the whole layer.", "the_layer_alone_in_rev-vdW-DF2": {"copies_by_their_bonds": {"C to 1 Ru (×5); H to 1 Ru": 1}}, "search": "The learned potential PET-MAD began 18 scans and 40 guesses with the bonds half made, tried tops in 112 further arrangements of the spectators, and refined the lowest. DFT tried 3 of its lowest paths, and a lower one may exist. Moves between sites, of the spectators too, are taken to be faster than the step.", "known_errors": ["Against 15 barriers of small molecules on Ru, Rh, Ir and NiAl, derived from measurements (three are those of functionals that match molecular beams, one of them RPBE), the mean absolute error was 0.41 eV (46% of the mean size) in rev-vdW-DF2, 0.50 (55%) in r²SCAN+rVV10, 0.35 (39%) in optB88-vdW and 0.16 (18%) in RPBE. On average rev-vdW-DF2 put the 7 from the gas 0.56 eV (77%) too low, the 5 splittings on the surface 0.29 eV (31%) too low and the 3 recombinations 0.28 eV (22%) too high. In rev-vdW-DF2, 29 differences between them of over 0.2 eV (0.87 on average) were 58% off, and 86% had the right sign. So rev-vdW-DF2 missed our pass mark (0.2 eV and 25%, with differences under 50% off and 85% right in sign). RPBE met it. Trends between faces are barely tested. No measured case had a halogen, a precursor or a large ligand, or was on Mo or a silicide.", "That check is of clean faces. Among spectators only two values were checked, water's binding among O on Ru and CO's barrier to burning among O on Rh (with 0.44 of a layer, against the measured 0.5), and the mean absolute error was 0.18 eV (20% of the mean size) in rev-vdW-DF2, 0.33 (37%) in r²SCAN+rVV10, 0.18 (21%) in optB88-vdW and 0.27 (30%) in RPBE. These are too few for a pass.", "A lower arrangement may exist. A fragment that is no step's reactant has seldom had such a start.", "Of 161 random states and tops on covered faces, a search twice as long from another seed found one lower by over 0.1 eV for 29 (18%), by 1.12 eV at most, and only a higher one for 25. It found one for 1 of the 2 that had none.", "In 14 random cases with no spin in the narrower cells, VASP's r²SCAN+rVV10 gave the saddles' heights over their two ends within 0.008 eV of this program's on average (1.0% of their mean size), and 0.04 eV at worst."], "outcome": "The top is a saddle that was converged on DFT's forces, with a negative curvature along its mode. DFT relaxations from its two sides gave the structures before and after it. Those could stop at 0.05 eV/Å, so either may be a shelf and no true minimum.", "top_above_the_reactants_eV": {"covered": {"rev-vdW-DF2": 0.67, "r²SCAN+rVV10": 0.67, "optB88-vdW": 0.79, "RPBE": 0.87, "range": "0.20 eV, 27% of their mean size (0.12 eV without RPBE)"}, "clean": {"rev-vdW-DF2": 0.66, "r²SCAN+rVV10": 0.64, "optB88-vdW": 0.77, "RPBE": 0.88}}, "top_above_the_free_molecule_eV": {"covered": {"rev-vdW-DF2": -0.01, "r²SCAN+rVV10": -0.17, "optB88-vdW": 0.06, "RPBE": 0.87, "range": "1.04 eV, 375% of their mean size (0.23 eV without RPBE)", "signs": "differ"}, "clean": {"rev-vdW-DF2": -0.1, "r²SCAN+rVV10": -0.27, "optB88-vdW": -0.01, "RPBE": 0.76}}, "top_above_the_products_eV": {"covered": {"rev-vdW-DF2": 0.91, "r²SCAN+rVV10": 0.99, "optB88-vdW": 0.87, "RPBE": 0.77, "range": "0.22 eV, 25% of their mean size (0.12 eV without RPBE)"}, "clean": {"rev-vdW-DF2": 0.91, "r²SCAN+rVV10": 0.99, "optB88-vdW": 0.87, "RPBE": 0.81}}, "reaction_energy_eV": {"covered": {"rev-vdW-DF2": -0.24, "r²SCAN+rVV10": -0.31, "optB88-vdW": -0.08, "RPBE": 0.09, "range": "0.40 eV, 222% of their mean size (0.23 eV without RPBE)", "signs": "differ, but only by RPBE's"}, "clean": {"rev-vdW-DF2": -0.25, "r²SCAN+rVV10": -0.35, "optB88-vdW": -0.1, "RPBE": 0.07}}, "rise_of_the_top_from_the_clean_face_eV": {"rev-vdW-DF2": 0.09, "r²SCAN+rVV10": 0.11, "optB88-vdW": 0.07, "RPBE": 0.11, "range": "0.04 eV, of values near zero (0.04 eV without RPBE)", "signs": "agree"}, "rates": {"about": "By transition-state theory, at kT/h over the highest in free energy of the top and the two sides, with no tunnelling, diffusion or count of equivalent paths. Where two fragments meet, a constant is per site, and is to be multiplied by both coverages. The adsorbate's atoms vibrate harmonically on a rigid slab, with imaginary modes and those under 50 cm⁻¹ raised to that, which understates the entropy of what is loosely bound. They leave out the layer's own vibrations and the entropy of its arrangements.", "°C": [200, 300, 400], "forward": {"rev-vdW-DF2_zero_point_change_to_the_top_eV": -0.17, "rev-vdW-DF2_prefactor_over_the_top_at_300_°C_per_s": "9.1e+11", "log10_rate_constant_per_s": {"rev-vdW-DF2": [6.5, 7.5, 8.2], "r²SCAN+rVV10": [6.5, 7.5, 8.2], "optB88-vdW": [5.3, 6.5, 7.3], "RPBE": [4.4, 5.8, 6.7], "range": [2.1, 1.7, 1.5], "range_without_RPBE": [1.2, 1.0, 0.9]}}, "backward": {"rev-vdW-DF2_zero_point_change_to_the_top_eV": 0.03, "rev-vdW-DF2_prefactor_over_the_top_at_300_°C_per_s": "2.1e+13", "log10_rate_constant_per_s": {"rev-vdW-DF2": [3.3, 5.1, 6.4], "r²SCAN+rVV10": [2.5, 4.4, 5.8], "optB88-vdW": [3.7, 5.5, 6.7], "RPBE": [4.7, 6.3, 7.4], "range": [2.2, 1.9, 1.6], "range_without_RPBE": [1.2, 1.1, 0.9]}}, "from_the_gas": {"about": "Of an ideal gas that is trapped at every collision, and then either leaves or takes this step, on 15 sites a nm². It assumes a free way to where the path begins, which may be a ready hole in the layer, so the real chance may be orders of magnitude lower.", "collisions_per_site_and_s_at_10_Pa": [14000.0, 13000.0, 12000.0], "log10_chance_per_collision_if_the_way_in_is_free": {"rev-vdW-DF2": [-3.1, -3.2, -3.2], "r²SCAN+rVV10": [-1.4, -1.8, -2.1], "optB88-vdW": [-3.9, -3.8, -3.8], "RPBE": [-12.4, -10.9, -9.8], "range": [11.0, 9.1, 7.7], "range_without_RPBE": [2.5, 2.0, 1.7]}}}, "in_rev-vdW-DF2": {"apart": {"CH3OH*": "O to 1 Ru", "CH2OH*": "C to 2 Ru; H to 1 Ru; O to 1 Ru", "H*": "H to 3 Ru"}, "along_the_path": {"before": {"eV_against_the_top_on_the_structures_mesh": -0.67, "parting_C1–H3_Å": 1.1, "bonded": "O to 1 Ru"}, "top": {"eV_against_the_top_on_the_structures_mesh": 0.0, "parting_C1–H3_Å": 1.48, "bonded": "C to 1 Ru; H to 1 Ru; O to 1 Ru"}, "after": {"eV_against_the_top_on_the_structures_mesh": -0.86, "parting_C1–H3_Å": 2.76, "bonded": "C to 2 Ru; H to 1 Ru; H to 3 Ru; O to 1 Ru"}}, "at_the_top": {"bonds_to_the_slab_Å": {"C1–Ru(s)": [2.3], "H3–Ru(s)": [1.7], "O5–Ru(s)": [2.3]}, "own_bonds_Å": {"C1–H2": 1.1, "C1–H4": 1.1, "C1–O5": 1.44, "O5–H6": 0.99}, "bader_charge_e": -0.15, "bader_charges_e": {"C1": 0.28, "H2": 0.06, "H3": -0.03, "H4": 0.04, "O5": -1.04, "H6": 0.54}, "work_function_eV": {"the_layer_alone": 4.25, "with_it": 4.0}, "wavenumbers_cm-1": "952i 115 145 164 253 398 501 553 741 897 1044 1157 1288 1388 1755 2940 3008 3392", "to_the_nearest_spectators_Å": ["H2–H(l) 2.76"], "structure_Å": "C1 0.00 0.00 2.21; H2 -0.82 -0.72 2.34; H3 1.20 0.03 1.34; H4 0.70 -0.09 3.06; O5 -0.59 1.32 2.19; H6 0.12 1.99 2.25; Ru(s) 0.35 -0.61 0.02; Ru(s) -1.01 1.72 -0.04; H(l) -1.23 -3.43 2.72"}}, "notes": ["Some of the clean face's values are from a cell of another width."], "doubts": ["The barrier to getting through the layer from the gas has no estimate here, and may be what limits this step."], "run_times": ["a search for a fragment's layers with the learned potential PET-MAD (244 atoms): 3,726 s on 16 vCPUs (AMD EPYC).", "anneals by molecular dynamics, and relaxations with a learned potential, and not DFT (124 atoms): 136 s on one shared H100.", "relaxations with a learned potential, and not DFT (124 atoms): 2 s on one shared H100.", "rev-vdW-DF2 relaxation of a slab in our DFT code, 5 runs (124 atoms): 252 to 509 s each on 16 vCPUs (AMD EPYC).", "a run of our DFT code that needed more memory (124 atoms): 637 s on 16 vCPUs (AMD EPYC).", "rev-vdW-DF2 single point on a slab in our DFT code, with a search for lower electronic states (124 atoms): 344 s on 32 vCPUs (AMD EPYC).", "a search for a fragment's poses with the learned potential PET-MAD (106 atoms): 218 s on 16 vCPUs (AMD EPYC).", "a search for a step's saddles with the learned potential PET-MAD, 2 runs (106 to 130 atoms): 1,890 to 2,047 s each on 16 vCPUs (AMD EPYC).", "a search for a fragment's poses among spectators with the learned potential PET-MAD (130 atoms): 770 s on 16 vCPUs (Intel Xeon).", "rev-vdW-DF2 search for a saddle and its ends in our DFT code, with the learned potential PET-MAD choosing the steps (130 atoms): 2,028 s on 16 vCPUs (AMD EPYC).", "r²SCAN+rVV10 single point on a slab in our DFT code, with a search for lower electronic states, 2 runs (124 to 130 atoms): 345 to 1,031 s each on 16 vCPUs (AMD EPYC, Intel Xeon).", "optB88-vdW single point on a slab in our DFT code, with a search for lower electronic states, 2 runs (124 to 130 atoms): 95 to 285 s each on 16 vCPUs (AMD EPYC, Intel Xeon).", "RPBE single point on a slab in our DFT code, with a search for lower electronic states, 2 runs (124 to 130 atoms): 77 to 79 s each on 16 vCPUs (AMD EPYC).", "rev-vdW-DF2 single point on a slab in our DFT code, with a search for lower electronic states, 2 runs (124 to 130 atoms): 85 to 794 s each on 16 vCPUs (AMD EPYC).", "rev-vdW-DF2 force constants of an adsorbate by finite differences in our DFT code (130 atoms): 1,708 s on 16 vCPUs (Intel Xeon)."]}